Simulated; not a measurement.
{"series": "C on Sc's site in different crystals", "what_changes": "the host, in order of its band gap", "about": "These values are gathered from the members' own records, and the series may have further members that aren't given here. A pair of members is compared in the methods that have both. The methods disagree on it if two put it in opposite orders, each by more than any stated margin, and it's otherwise too close to tell if one is within that margin. Signs are counted likewise. A percentage is null where the mean size is within the margin. Agreement between methods doesn't show that they're right.", "quantities": [{"quantity": "the donor level, at which it stops being positive, in eV below the conduction-band bottom", "methods_and_checks": ["Each member is one guest atom in a supercell at one k-point, corrected for the cell's size, and usually by a larger cell in r²SCAN, which in narrow gaps has four. With VASP its structures were searched for in PBEsol and relaxed in r²SCAN, with rVV10 where that is named. The hybrids HSE06 and DD-RSH-CAM, in our DFT code, start mainly from those and from each other's, and r²SCAN's levels are set against HSE06's band edges, so the three aren't independent. Spin–orbit coupling is left out. Where an element has several sites, members may be on different ones. A value that isn't settled is left out, and the members' own records have further doubts. On 104 measured levels r²SCAN was 14% of the gap off on average, which passed our mark. It missed on 3d metals on a site and in Ge. On 105 measured levels HSE06 was 13% of the gap off on average, which passed our mark. It missed on 3d metals on a site, on interstitials and in Ge. On 98 measured levels DD-RSH-CAM was 16% of the gap off on average, which passed our mark. It missed on 3d metals on a site, on interstitials, in Ge, on single acceptors, on interstitial hydrogen and on 3d metals. The tests of the method as it's run here weren't blind: the calculation, and our rules for which values count, were refined after results on those cases had been seen, though nothing was fitted to them. In earlier blind tests against measurement, all three passed our mark on hydrogen and missed it on single donors, and r²SCAN passed it on 3d metals and missed it on single acceptors. A level in the gap is never negative, so the tally of signs says nothing here."], "members": [{"member": "Sc2O3 (Ia-3)", "note": "It is (+1/−1) in each method. It was also given starting structures that our other runs suggested, which other members may have lacked.", "r²SCAN": 2.01, "HSE06": 1.8, "DD-RSH-CAM": 2.44}, {"member": "ScAl7N8 (Cm)", "note": "It is (+1/−1) in HSE06.", "r²SCAN": 1.18, "HSE06": 1.13, "DD-RSH-CAM": 1.26}], "agreement": {"margin": 0.05, "all methods": {"on_each_member's_sign": {"agree": 2, "disagree": 0}, "on_each_pair's_order": {"agree": 1, "disagree": 0}}, "HSE06 against r²SCAN": {"on_each_member's_sign": {"agree": 2, "disagree": 0}, "on_each_pair's_order": {"agree": 1, "disagree": 0}, "mean_difference": -0.13, "mean_absolute_difference_as_percent_of_the_mean_size": 8.2, "mean_absolute_difference_in_changes_between_members_as_percent_of_their_mean_size": 19.3}, "DD-RSH-CAM against r²SCAN": {"on_each_member's_sign": {"agree": 2, "disagree": 0}, "on_each_pair's_order": {"agree": 1, "disagree": 0}, "mean_difference": 0.255, "mean_absolute_difference_as_percent_of_the_mean_size": 16.0, "mean_absolute_difference_in_changes_between_members_as_percent_of_their_mean_size": 42.2}}}, {"quantity": "the acceptor level, at which it turns negative, in eV above the valence-band top", "methods_and_checks": ["Each member is one guest atom in a supercell at one k-point, corrected for the cell's size, and usually by a larger cell in r²SCAN, which in narrow gaps has four. With VASP its structures were searched for in PBEsol and relaxed in r²SCAN, with rVV10 where that is named. The hybrids HSE06 and DD-RSH-CAM, in our DFT code, start mainly from those and from each other's, and r²SCAN's levels are set against HSE06's band edges, so the three aren't independent. Spin–orbit coupling is left out. Where an element has several sites, members may be on different ones. A value that isn't settled is left out, and the members' own records have further doubts. On 104 measured levels r²SCAN was 14% of the gap off on average, which passed our mark. It missed on 3d metals on a site and in Ge. On 105 measured levels HSE06 was 13% of the gap off on average, which passed our mark. It missed on 3d metals on a site, on interstitials and in Ge. On 98 measured levels DD-RSH-CAM was 16% of the gap off on average, which passed our mark. It missed on 3d metals on a site, on interstitials, in Ge, on single acceptors, on interstitial hydrogen and on 3d metals. The tests of the method as it's run here weren't blind: the calculation, and our rules for which values count, were refined after results on those cases had been seen, though nothing was fitted to them. In earlier blind tests against measurement, all three passed our mark on hydrogen and missed it on single donors, and r²SCAN passed it on 3d metals and missed it on single acceptors. A level in the gap is never negative, so the tally of signs says nothing here."], "members": [{"member": "Sc2O3 (Ia-3)", "note": "It is (+1/−1) in each method. It was also given starting structures that our other runs suggested, which other members may have lacked.", "r²SCAN": 3.68, "HSE06": 3.91, "DD-RSH-CAM": 4.83}, {"member": "ScAl7N8 (Cm)", "note": "It is (+1/−1) in HSE06.", "r²SCAN": 4.23, "HSE06": 4.22, "DD-RSH-CAM": 4.8}], "agreement": {"margin": 0.05, "all methods": {"on_each_member's_sign": {"agree": 2, "disagree": 0}, "on_each_pair's_order": {"agree": 0, "disagree": 0, "too_close_to_tell": 1}}, "HSE06 against r²SCAN": {"on_each_member's_sign": {"agree": 2, "disagree": 0}, "on_each_pair's_order": {"agree": 1, "disagree": 0}, "mean_difference": 0.11, "mean_absolute_difference_as_percent_of_the_mean_size": 3.0, "mean_absolute_difference_in_changes_between_members_as_percent_of_their_mean_size": 43.6}, "DD-RSH-CAM against r²SCAN": {"on_each_member's_sign": {"agree": 2, "disagree": 0}, "on_each_pair's_order": {"agree": 0, "disagree": 0, "too_close_to_tell": 1}, "mean_difference": 0.86, "mean_absolute_difference_as_percent_of_the_mean_size": 21.7, "mean_absolute_difference_in_changes_between_members_as_percent_of_their_mean_size": 105.5}}}, {"quantity": "formation energy from the elements at 0 K, with the Fermi level in mid-gap, in eV", "methods_and_checks": ["The guest comes from its element at 0 K, and any atom that it replaces returns to its own, so no compound limits their chemical potentials. The Fermi level is in the middle of HSE06's gap, and each method has its own lowest charge there. The elements have r²SCAN's structures and magnetic orders in each method, but for weak moments and moves worth under 0.05 eV, and any change that r²SCAN found in a larger supercell is added in each. Unless it's noted otherwise, the r²SCAN and rev-vdW-DF2 values are VASP's, shifted by our DFT code's difference from it on single points in r²SCAN. The HSE06 value comes from the same code and supercells as its levels, with no dispersion forces. The rev-vdW-DF2 value comes from single points in VASP on r²SCAN's structures and spins, at each charge within 0.5 eV of the lowest in r²SCAN. HSE06's and rev-vdW-DF2's formation energies haven't been checked against measurements."], "members": [{"member": "Sc2O3 (Ia-3)", "note": "HSE06's value rests on elemental Sc, and a hybrid is poorly suited to a metal with partly filled d bands. It was also given starting structures that our other runs suggested, which other members may have lacked.", "r²SCAN": 9.05, "HSE06": 8.71, "rev-vdW-DF2": 8.69}, {"member": "ScAl7N8 (Cm)", "note": "HSE06's value rests on elemental Sc, and a hybrid is poorly suited to a metal with partly filled d bands.", "r²SCAN": 6.22, "HSE06": 6.15, "rev-vdW-DF2": 5.55}], "agreement": {"margin": 0.1, "all methods": {"on_each_member's_sign": {"agree": 2, "disagree": 0}, "on_each_pair's_order": {"agree": 1, "disagree": 0}}, "HSE06 against r²SCAN": {"on_each_member's_sign": {"agree": 2, "disagree": 0}, "on_each_pair's_order": {"agree": 1, "disagree": 0}, "mean_difference": -0.205, "mean_absolute_difference_as_percent_of_the_mean_size": 2.7, "mean_absolute_difference_in_changes_between_members_as_percent_of_their_mean_size": 9.5}, "rev-vdW-DF2 against r²SCAN": {"on_each_member's_sign": {"agree": 2, "disagree": 0}, "on_each_pair's_order": {"agree": 1, "disagree": 0}, "mean_difference": -0.515, "mean_absolute_difference_as_percent_of_the_mean_size": 6.7, "mean_absolute_difference_in_changes_between_members_as_percent_of_their_mean_size": 11.0}}}]}